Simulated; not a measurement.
{"formula": "Ti4Ni2N", "space_group": "Fd-3m", "property": "optical response and colour of a metal", "method": {"name": "r²SCAN", "program": "dft", "known_error": "In our tests on 21 metals, its reflectance near 633 nm missed the measured one by 4 percentage points in the median, but by 19 to 28 in copper, TiN and AuAl₂, and in an earlier test by 38 in VN."}, "notes": ["The spectrum is that of independent particles, without local fields or spin–orbit coupling. The free electrons' damping isn't calculated, but taken as 0.1 eV. The transitions between bands are smeared by 0.1 eV, and their lifetimes, which would smooth peaks and dips, are left out.", "A reflectance is a flat surface's at normal incidence, and the colour is that of its mirror reflection in daylight. They and ε are means over polarisations. The film is free-standing and has that mean ε, and the sunlight is AM1.5G. The sphere is far smaller than the wavelength, and a value for a range is a mean over photon energy. The dip is the lowest clear local minimum from 390 to 750 nm, and its place is only rough.", "The lowest plasmon is taken as the first energy at which ε₁ rises through zero with an ε₂ under 2, or under 5 if that zero is sharp. The strongest peak of energy loss can lie far higher. Over 8 eV ε₁ often grazes zero, so the plasmon can be many eV wide, and another zero could have counted. Its energy hasn't been tested against measurement."], "values": {"unscreened_plasma_energy_of_free_electrons_eV": 1.78, "lowest_plasmon_eV": 14.88, "interband_onset_eV": null, "reflectance_percent": {"450 nm": 56, "550 nm": 46, "633 nm": 46, "650 nm": 47}, "permittivity_at_633_nm": {"ε1": 7.4, "ε2": 17}, "dip_in_reflectance": {"wavelength_nm": 560, "reflectance_percent": 46}, "interband_ε2": {"0.5 eV": 71, "0.75 eV": 52, "1 eV": 28, "1.25 eV": 28, "1.5 eV": 22, "2 eV": 17, "3 eV": 25, "5 eV": 8.4}, "colour_CIELAB": {"L*": 74, "a*": 2, "b*": -8, "C*": 8}, "sunlight_absorbed_by_an_opaque_piece_percent": 46, "daylight_through_a_10_nm_film_percent": 23, "absorption_of_a_small_sphere_in_water_um2_per_um3": {"400 to 700 nm": 9.5, "700 to 1350 nm": 5.4}, "mean_interband_ε2_from_800_to_2500_nm": 39}, "structure": {"origin_choice": 2, "cell": {"a": 11.252}, "sites": [["Ti", "16c", 0, 0, 0], ["Ti", "48f", 0.4421, 0.125, 0.125], ["Ni", "32e", 0.212, 0.212, 0.212], ["N", "16d", 0.5, 0.5, 0.5]], "relaxed_in": "r²SCAN", "starting_structure": "a calculated one from the Alexandria database"}, "ground_state": {"method": "r²SCAN", "program": "dft", "energy_above_hull_meV_per_atom": 0, "magnetic_order": "none"}, "notes_on_the_results": {"notes": ["The mean ε₁ first rises through zero at 0.35 eV, but with an ε₂ of 93 that is too damped to count as a plasmon. The lowest zero that is sharp, or has little loss, is the plasmon at 14.88 eV.", "Up to 8 eV, the mean ε₂ of the transitions between bands has a local peak of 27 at 2.8 eV. It is already over 1 at 0.3 eV, the lowest energy that is looked at, so no onset is given. A clear window, in which it stays under 1 just above the plasmon, is looked for only where the plasmon lies under 5 eV.", "The absorption of a small sphere of it in water has no strong, clear peak between 0.5 and 5 eV, but rises to 63 μm² per μm³ by 5 eV. The sphere's plasmon needs ε₁ near −3.5 and a small ε₂."]}, "run_times": {"this_property": ["r²SCAN single point with independent-particle optics (28 atoms, 6×6×6 k-mesh, 412 bands, k·p interpolation between the k-points): 6.9 min on 4 vCPUs (Intel Xeon)."]}}